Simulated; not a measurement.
{"formula": "FeGe", "space_group": "I4/mmm", "property": "band gap", "method": {"name": "HSE06, without phonons or spin–orbit coupling", "program": "dft", "known_error": "In our tests HSE06 closed several narrow gaps, of up to 0.3 eV, and an optical one of 0.75 eV. A zero can also be false where the real crystal has a lower symmetry."}, "notes": ["The remaining notes are on the crystal's structure and ground state.", "r²SCAN puts the magnetic metals Cr, Fe and Co too low in energy beside many of their compounds, so one that has been made can seem unstable, most of all where that element is among its competing phases.", "r²SCAN can give a metal moments that are too large, or that the real one lacks, and can choose the wrong order."], "caution": "The crystal's structure or ground state is in some doubt; see the notes after the results.", "values": {"band_gap_eV": 0.0}, "measured": ["Measured on FeGe (hexagonal kagome (CoSn type), P6/mmm): band gap 0 eV (metallic, no gap)."], "structure": {"cell": {"a": 2.994, "c": 12.989}, "sites": [["Fe", "4e", 0, 0, 0.1976], ["Ge", "4e", 0, 0, 0.4037]], "relaxed_in": "r²SCAN", "starting_structure": "a calculated one from the Alexandria database"}, "ground_state": {"method": "r²SCAN", "program": "dft", "energy_above_hull_meV_per_atom": 102, "band_gap_eV": 0.0, "magnetic_order": "ferromagnetic", "kind_of_order_is_decided_in_this_method": false}, "notes_on_the_results": {"notes": ["Neither spin has a gap at the Fermi level in HSE06.", "The remaining notes are on the crystal's structure and ground state.", "Another structure of this formula, one from the Materials Project in space group P6/mmm, lies 43 meV per atom below the crystal.", "The magnetic order is undecided, since the lowest states are too close to rank with confidence."]}, "run_times": {"this_property": ["HSE06 single point with band energies (4 atoms, 243 k-points, bands at 13 k-points, spin-polarised): 12 s on 16 vCPUs (AMD EPYC).", "HSE06 single point (4 atoms, 243 k-points, spin-polarised): 9 s on 16 vCPUs (AMD EPYC).", "Together these used 5.6 vCPU-minutes."]}}